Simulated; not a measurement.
{"formula": "CaCu3Mn4O12", "space_group": "Im-3", "property": "refractive index and optical absorption", "method": {"name": "r²SCAN+U by independent particles, moved to HSE06's gap, without excitons, local fields, phonons or spin–orbit coupling", "program": "dft", "known_error": "We have no test on magnets, and in our tests on 54 other crystals with direct gaps over 1.2 eV, it missed the refractive index measured below the gap by 3% on average."}, "notes": ["HSE06 can hold up moments and open a false gap in a compound that is really a metal, as many with one d electron or a mixed valence are.", "The onsets share the error of HSE06's gap. In our tests on 44 magnetic insulators of 3d metals, HSE06 missed the measured gap, mostly an edge of absorption, by 0.7 eV on average, and was usually too wide.", "The remaining notes are on the crystal's structure and ground state.", "r²SCAN binds monovalent Cu in oxides too weakly against divalent Cu and the metal, by about 0.1 eV for each Cu atom in our test against measurement. So it makes Cu₂O unstable against CuO and Cu, though the real one is stable.", "r²SCAN+U can choose the wrong magnetic order, or give one to a crystal that really has none."], "caution": "Some of these results are doubtful; see the notes after them.", "values": {"refractive_index_at_long_wavelengths": 2.76, "electronic_permittivity": 7.64, "refractive_index_at_589_nm": 3.18, "abbe_number": null, "onset_of_direct_absorption_at_1_per_μm_eV": 2.19, "onset_above_band_gap_eV": 0.9, "onset_of_direct_absorption_at_10_per_μm_eV": 2.84, "direct_absorption_at_589_nm_per_μm": 0.1, "efficiency_of_an_ideal_solar_cell_0.5_μm_thick_by_direct_absorption_percent": 9.8}, "structure": {"cell": {"a": 7.2}, "sites": [["Ca", "2a", 0, 0, 0], ["Cu", "6b", 0, 0.5, 0.5], ["Mn", "8c", 0.25, 0.25, 0.25], ["O", "24g", 0, 0.1813, 0.302]], "relaxed_in": "r²SCAN+U (U = 1.7 eV on Mn)", "starting_structure": "a measured one from the Crystallography Open Database"}, "ground_state": {"method": "r²SCAN+U", "program": "dft", "energy_above_hull_meV_per_atom": 1, "magnetic_order": "ferrimagnetic"}, "notes_on_the_results": {"notes": ["Every transition is moved up by 1.44 eV, which makes the least direct gap 2.08 eV, as in HSE06. The band gap in HSE06 is 1.29 eV, and without a phonon or the flip of a spin nothing is absorbed between the two.", "The transition across r²SCAN+U's least direct gap, at Γ, is forbidden or nearly so: its Kane energy 2|p|²/m is under 0.01 eV. The first transition at that point whose mean Kane energy is 1 eV or more lies 0.86 eV higher.", "Up to 9 eV, the mean ε₂, smoothed, has peaks of 9.1 at 3.1 eV, 9.5 at 5.1 eV and 9.5 at 5.8 eV.", "Light of 589 nm lies above the direct gap, so the index there is the real part of a complex one, which we haven't tested and which can change fast with the wavelength. The index rises by 0.3331 from 656 to 486 nm, for an Abbe number of 6.5, which doesn't count, since the crystal absorbs at or near those wavelengths.", "Sunlight (AM1.5G) offers 36.1 mA/cm² above the band gap of 1.29 eV, of which a film 500 nm thick on a mirror, with no reflection at its front, absorbs 11.1 by direct transitions. With only the radiative loss of a perfect absorber with that gap, a film's efficiency would be 9.8%. That is as uncertain as the absorption near the edge.", "The shift exceeds the gap that it corrects, so the strength of the absorption near the edge is uncertain. Where that absorption is strong, the index is uncertain too, even at long wavelengths. In a magnet one shift for all transitions is crude, and those within an ion's own shell, which colour many such crystals, are missing.", "The remaining notes are on the crystal's structure and ground state.", "The crystal has moments on Cu, which has no U, and in our tests on such compounds so narrow a gap in r²SCAN+U was typically a seventh of HSE06's."]}, "run_times": {"this_property": ["HSE06 single point with band energies (20 atoms, 32 k-points, bands at 1 k-point, spin-polarised): 45 s on 16 vCPUs (AMD EPYC).", "r²SCAN+U single point with independent-particle optics, 2 runs (20 atoms, 8×8×8 k-mesh, spin-polarised): 26 s (1 k-point for the optics, 50 empty bands) and 5.2 min (73 empty bands) on 16 vCPUs (AMD EPYC).", "Together these used 1.7 vCPU-hours."]}}